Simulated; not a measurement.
{"formula": "Zr3Mn2Al6", "space_group": "Pmmn", "property": "electric field gradients and quadrupole couplings", "method": {"name": "r²SCAN", "program": "dft", "known_error": "In our tests on 74 crystals, none a known magnet or with a U, 83 quadrupole couplings lay typically 10% from the measured ones, but small ones can be far off, and in four salts with nearly degenerate d orbitals Fe's Mössbauer splittings were mostly 1.6 to 3 times too large."}, "notes": ["The gradients are for atoms at rest. Vzz is the tensor's principal value of largest size. A coupling is the size of eQVzz/h, for the isotope's tabulated quadrupole moment Q (Stone, IAEA, INDC(NDS)-0833, 2021). A site's number counts its element's sites in the structure's order.", "The remaining notes are on the crystal's structure and ground state.", "r²SCAN can give a metal moments that are too large, or that the real one lacks, and can choose the wrong order."], "caution": "Some of these results are doubtful; see the notes after them.", "values": {"sites": {"Zr1": {"Vzz_1e21_V_per_m2": 3.39, "asymmetry": 0.88, "isotope": "91Zr", "quadrupole_coupling_size_MHz": 14.4, "highest_NQR_line_MHz": 3.89}, "Zr2": {"Vzz_1e21_V_per_m2": -3.38, "asymmetry": 0.82, "isotope": "91Zr", "quadrupole_coupling_size_MHz": 14.4, "highest_NQR_line_MHz": 3.91}, "Mn": {"Vzz_1e21_V_per_m2": 4.24, "asymmetry": 0.17, "isotope": "55Mn", "quadrupole_coupling_size_MHz": 33.8, "highest_NQR_line_MHz": 10.1}, "Al1": {"Vzz_1e21_V_per_m2": 3.54, "asymmetry": 0.15, "Vzz_axis": "along a", "isotope": "27Al", "quadrupole_coupling_size_MHz": 12.5, "highest_NQR_line_MHz": 3.75}, "Al2": {"Vzz_1e21_V_per_m2": -2.51, "asymmetry": 0.75, "isotope": "27Al", "quadrupole_coupling_size_MHz": 8.89, "highest_NQR_line_MHz": 2.45}, "Al3": {"Vzz_1e21_V_per_m2": 2.56, "asymmetry": 0.38, "isotope": "27Al", "quadrupole_coupling_size_MHz": 9.06, "highest_NQR_line_MHz": 2.65}, "Al4": {"Vzz_1e21_V_per_m2": -1.44, "asymmetry": 0.31, "Vzz_axis": "along b", "isotope": "27Al", "quadrupole_coupling_size_MHz": 5.09, "highest_NQR_line_MHz": 1.5}}}, "structure": {"origin_choice": 2, "cell": {"a": 5.464, "b": 8.877, "c": 7.862}, "sites": [["Zr", "2a", 0.25, 0.25, 0.2254], ["Zr", "4e", 0.25, 0.5322, 0.646], ["Mn", "4c", 0, 0, 0], ["Al", "2a", 0.25, 0.25, 0.8633], ["Al", "2b", 0.25, 0.75, 0.9392], ["Al", "4e", 0.25, 0.569, 0.2634], ["Al", "4f", 0.0104, 0.25, 0.546]], "relaxed_in": "r²SCAN", "starting_structure": "a guess, made by putting other elements into another crystal's structure, and relaxing or resizing it with learned potentials"}, "ground_state": {"method": "r²SCAN", "program": "dft", "energy_above_hull_meV_per_atom": 58, "magnetic_order": "antiferromagnetic"}, "notes_on_the_results": {"notes": ["By Löwdin's projections, Al1's p orbital along the axis of Vzz holds 0.62 electrons, and the two across it 0.87 each on average; Al2's p orbital along the axis of Vzz holds 0.95 electrons, and the two across it 0.78 each on average; Al3's p orbital along the axis of Vzz holds 0.72 electrons, and the two across it 0.85 each on average. These counts move charge from anions to cations, so they compare only between sites with like neighbours, and to about 0.03 electron. In our tests such counts followed large changes of a gradient, but not always those of about 10%.", "At Zr1, Zr2 and Mn, a coarser mesh of k-points may change the gradient by up to a quarter, or by 0.04 × 10²¹ V/m² where it is small.", "The gradients are those of the magnetic state, whose order, uneven filling of the orbitals or slight distortion can give a site a gradient or an asymmetry that the structure's symmetry forbids. Where it makes a site's atoms differ, the largest is given. Vzz runs from +3.20 to +3.54 at Al1, from −2.51 to +2.32 at Al2, from +2.17 to +2.56 at Al3, from −1.44 to −1.34 at Al4, from +3.03 to +3.39 at Zr1 and from −3.38 to −3.26 at Zr2. An NQR line leaves out the hyperfine field of that order, which would split it.", "Where the asymmetry is near 1, Vzz's sign and axis say little.", "The remaining notes are on the crystal's structure and ground state.", "A non-collinear magnetic order, of which none was calculated, is likely to be lower.", "In its magnetic order, a distortion shifts atoms by up to 0.04 Å, which is averaged out in the structure that is given."]}, "run_times": {"this_property": ["r²SCAN single point with electric field gradients, 2 runs (44 atoms, spin-polarised): 4.6 min (144 k-points) and 5.8 min (72 k-points) on 16 vCPUs (Intel Xeon).", "r²SCAN single point (44 atoms, 144 k-points, spin-polarised): 7.9 min on 16 vCPUs (Intel Xeon).", "Together these used 4.9 vCPU-hours."]}}